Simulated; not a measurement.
{"formula": "CaRh", "space_group": "Cmcm", "property": "magnetic ordering temperature, exchange couplings and magnons", "method": {"name": "r²SCAN linear response, with a classical Monte Carlo", "program": "The DFT code and UppASD 6.0.2"}, "notes": ["The spins are turned slightly, with all the electrons free to relax, and the energy is mapped on E = −Σ J e·e over pairs of unit vectors, so a positive J favours parallel spins.", "The model leaves out anisotropy, which can hold a collinear order against a small gain.", "The Curie–Weiss temperature is much rougher than an ordering temperature, and can have the wrong sign where couplings compete.", "A coupling's neighbours are the number of such pairs that an atom of its first site has, on average.", "An element's sites are numbered as they come in the structure."], "caution": "Some of these results are doubtful; see the notes after them.", "structure": {"cell": {"a": 8.618, "b": 7.109, "c": 5.362}, "sites": [["Ca", "8g", 0.184, 0.3433, 0.25], ["Rh", "4a", 0, 0, 0], ["Rh", "4c", 0, 0.6845, 0.25]], "relaxed_in": "r²SCAN", "starting_structure": "a calculated one from the Alexandria database"}, "values": {"neel_temperature_K": 68, "mean_field_temperature_K": 143, "curie_weiss_temperature_K": 114, "model_keeps_the_order": false, "magnon_bandwidth_meV": null, "mean_spins_with_what_they_induce_μB": {"Rh1": 0.27}, "chief_couplings": [{"pair": "Rh1–Rh1", "distance_Å": 2.68, "neighbours": 2, "spins": "parallel", "J_meV": 11.4}, {"pair": "Rh1–Rh1", "distance_Å": 5.36, "neighbours": 2, "spins": "parallel", "J_meV": 3.0}, {"pair": "Rh1–Rh1", "distance_Å": 5.59, "neighbours": 4, "spins": "opposed", "J_meV": -0.37}, {"pair": "Rh1–Rh1", "distance_Å": 6.2, "neighbours": 8, "spins": "opposed", "J_meV": -0.18}, {"pair": "Rh1–Rh1", "distance_Å": 7.6, "neighbours": 4, "spins": "parallel", "J_meV": 0.29}, {"pair": "Rh1–Rh1", "distance_Å": 8.04, "neighbours": 2, "spins": "parallel", "J_meV": 2.1}]}, "ground_state": {"method": "r²SCAN", "program": "dft", "energy_above_hull_meV_per_atom": 48, "magnetic_order": "antiferromagnetic", "kind_of_order_is_decided_in_this_method": false}, "notes_on_the_results": {"notes": ["In this calculation it is a metal.", "All of one atom's couplings add up to: Rh1 +36.9 meV. In such a sum each counts as positive where it favours this order. The model fades them out between 12 and 24 Å, and each sum is of the faded ones, though the chief couplings are given whole. In the model, parallel spins lie 3.7 meV per spin above this order, with the structure held.", "Cooled in UppASD, the model ends in a spiral or canted state, 0.04 meV per spin below this order. That gain is 0.2% of the cooled state's energy. In that state the Rh1–Rh1 pairs at 7.60 Å that are parallel in this order have a mean cosine of +0.62, and the Rh1–Rh1 pairs at 17.81 Å that are parallel in this order have a mean cosine of −0.22.", "In a classical Monte Carlo (UppASD) the cooled state orders at 68 K, against 143 K in mean field. That state isn't the collinear order that was calculated, but is nearly level with it and has no net moment either, so its temperatures are taken for the crystal's. Moments this small change their size as they turn, which the model leaves out, so the temperatures may be wrong by a factor of two or more.", "The response is on a k-mesh of 324 points, with a smearing of 0.1 eV.", "A metal's distant couplings converge slowly. In our test on 142 metals of up to 16 atoms, by the force theorem, a k-mesh 1.5 times as fine, with the couplings faded out by 36 Å, changed the mean-field temperature by a median 1%. It changed those stiffnesses and magnon speeds that we would give as values by a median 3%, and one in ten by over 14%, and it reversed the order's stability against small turns in 9 of the metals.", "The remaining notes are on the crystal's structure and ground state.", "The magnetic order is undecided, since the lowest states are too close to rank with confidence. DFT often gives a metal weak moments that the real one lacks, so this one's may not be real."]}, "run_times": {"this_property": ["r²SCAN single point (16 atoms, 48 k-points, spin-polarised, light settings): 19 s on 4 vCPUs (Intel Xeon).", "r²SCAN single point with exchange couplings (16 atoms, 324 k-points, spin-polarised): 14 min on 16 vCPUs (Intel Xeon).", "UppASD, classical Heisenberg Monte Carlo temperature scan with the model's ground state (4 spins and 1,404 couplings per cell, supercells of some thousands of spins): 13 min on 2 vCPUs (AMD EPYC).", "Together these used 4.1 vCPU-hours."]}}